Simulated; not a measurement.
{"formula": "BaSrTi2O6", "space_group": "I4mm", "property": "band gap's change with temperature", "method": {"name": "the non-adiabatic theory of Allen, Heine and Cardona, with r²SCAN's electrons and harmonic phonons from displaced atoms in a supercell", "program": "VASP 6.6.1, with our DFT code for the Born charges and the electronic permittivity; UPET 0.3.1 for the learned potentials; phonopy 4.13.0 to test the phonons; and our own scripts for the force constants, the longest polar waves and Fröhlich's estimate", "known_error": "In our tests on tetrahedral group IV, III–V and II–VI semiconductors, 12 slopes near 300 K were typically 12% off measurement, mostly too gentle, and 15 zero-point shifts 40% off (most against the values in Miglio et al., arXiv:2011.12765), mostly too large in size, but other crystals may err far more: in LiH the method missed nearly all of the gap's measured fall from 0 to 300 K."}, "notes": ["Each shift, and each change of the cell, is from the static crystal, whose atoms are at rest. A band edge's shift is positive upward in energy. The edges' wave vectors are the ground state's, and a real or warm crystal may order its valleys otherwise. Excitons, spin–orbit coupling and the phonons' anharmonicity are left out.", "The phonons were calculated in one supercell, of 160 atoms and with one wave vector for its electrons, and interpolated to a mesh of 14×14×14, with a correction for longer polar waves.", "A broadening of the levels by 20 meV leaves the polar phonons' part of the slope unsure by about 20%, and usually too steep.", "The interpolation has the atoms' dipoles but not their quadrupoles, which overstates the piezoelectric coupling to sound, and can steepen the gap's fall by a few hundredths of a meV/K.", "Fröhlich's binding, αħω, is what the field of the polar phonons alone would give a carrier at its band edge, and is only for comparison. Its mass is the square of the mean of √m over directions and over the edge's bands, a polar phonon's energy from the edge.", "The remaining notes are on the crystal's structure and ground state.", "The gap in r²SCAN is typically 20 to 30% too narrow, by our tests."], "caution": "Some of these results are doubtful; see the notes after them.", "structure": {"cell": {"a": 5.574, "c": 8.021}, "sites": [["Ba", "2a", 0, 0, 0], ["Sr", "2a", 0, 0, 0.4944], ["Ti", "4b", 0, 0.5, 0.2428], ["O", "4b", 0, 0.5, 0.0125], ["O", "8c", 0.2489, 0.2489, 0.2593]], "relaxed_in": "r²SCAN", "starting_structure": "an ordered model of a disordered alloy, made by putting other elements into a structure from the Materials Project or the Crystallography Open Database and relaxing it with the learned potential PET-OMat"}, "values": {"slope_at_300_K_meV_per_K": null, "zero_point_shift_meV": null, "shift_at_300_K_meV": null, "change_from_0_to_300_K_meV": null, "band_gap_at_300_K_in_r²SCAN_eV": null, "by_vibrations_at_a_fixed_lattice": {"slope_at_300_K_meV_per_K": 0.3, "zero_point_shift_meV": -354, "shift_at_300_K_meV": -250}, "valence_edge_at_a_fixed_lattice": {"at": "Γ", "slope_at_300_K_meV_per_K": 0.05, "zero_point_shift_meV": 229, "shift_at_300_K_meV": 216}, "conduction_edge_at_a_fixed_lattice": {"at": "Γ", "slope_at_300_K_meV_per_K": 0.35, "zero_point_shift_meV": -125, "shift_at_300_K_meV": -34}, "frohlich_coupling": {"hole": 3.2, "electron": 2.3}, "frohlich_binding_meV": {"hole": 246, "electron": 173}, "frohlich_mass_m_e": {"hole": 1.7, "electron": 0.84}, "mean_electronic_permittivity": 5.5, "mean_static_permittivity": null, "mean_polar_phonon_meV": 78, "mean_phonon_meV": 39, "rms_displacement_along_one_axis_pm": {"O": {"0 K": 5.9, "300 K": 8.4}, "Ti": {"0 K": 3.9, "300 K": 6.7}, "Sr": {"0 K": 4.3, "300 K": 9.1}, "Ba": {"0 K": 3.3, "300 K": 6.6}}}, "measured": ["Measured on Ba0.5Sr0.5TiO3 (alloy, Pm-3m): electronic permittivity 5.72 (298 K, square of refractive index, film deposited at 40% OMR, refractive index squared).", "Measured on Ba0.5Sr0.5TiO3 (alloy, Pm-3m): electronic permittivity 5.48 (298 K, square of refractive index, film deposited at 50% OMR, refractive index squared)."], "ground_state": {"method": "r²SCAN", "program": "our DFT code", "energy_above_hull_meV_per_atom": 10, "band_gap_eV": 2.26, "magnetic_order": "none"}, "notes_on_the_results": {"notes": ["Relaxed again for the vibrations, in the same cell, the atoms move by up to 0.01 Å.", "The crystal distorts, or has imaginary modes at rest or under a slight strain, in the learned potential PET-OMAD, which relaxes the structure in place of DFT.", "The thermal expansion is left out, since in the learned potential PET-MAD, which relaxes the structure in place of DFT, the crystal's phonons, averaged over its pulls and pushes, have an imaginary mode of 94i cm⁻¹.", "It may be unstable, or turn so under a slight strain, but a potential can also invent such a mode.", "Without the expansion there are no totals, and the values at a fixed lattice aren't those of a real crystal.", "Halving that mesh moves the shifts at 0 and 300 K by 17 and 12 meV, and the slope by 0.02 meV/K.", "In a first supercell, of 80 atoms, a phonon branch came out imaginary or nearly so between the calculated wave vectors, so the run was repeated in one of 160 atoms, whose result this is.", "In the first supercell the gap's shifts at a fixed lattice, at 0 and 300 K, were −354 and −259 meV, with a slope of +0.267 meV/K, and may be far off.", "In VASP's runs for the vibrations, the gap between the wave vectors of the ground state's edges is 2.27 eV before any shift.", "The gap's slope is positive here, in all or at a fixed lattice, and we haven't shown that this method gets any gap's widening right. Such a slope can hang on soft vibrations, which depend on the functional.", "The static permittivity comes out at about 1,300, but a soft vibration makes it too large to be sure of, so it isn't among the values."]}, "run_times": {"this_property": ["Our DFT code, r²SCAN single point (10 atoms, 5×5×5 k-mesh): 8 s on 4 vCPUs (AMD EPYC).", "Our DFT code, r²SCAN DFPT permittivity and Born charges with their ground state (10 atoms, 5×5×5 k-mesh, 5×5×5 k-mesh for the density and further k-points of its own for the field's response): 9 s on 16 vCPUs (AMD EPYC).", "The learned potential PET-OMAD, relaxation, and quasi-harmonic phonons in supercells (10-atom unit cell): 52 s on 4 vCPUs (Intel Xeon).", "The learned potential PET-MAD, relaxation, and quasi-harmonic phonons in supercells (10-atom unit cell): 89 s on 4 vCPUs (Intel Xeon).", "Our DFT code, r²SCAN single point with band energies (10 atoms, 75 k-points, bands at 7 k-points): 6 s on 4 vCPUs (AMD EPYC)."]}}